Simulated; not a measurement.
{"formula": "LaIrIn2Te", "space_group": "P4/mmm", "property": "relaxed structure and formation energy", "method": {"name": "r²SCAN+rVV10", "program": "our DFT code"}, "notes": ["A learned potential took the relaxation's first steps, and DFT finished it. No distortion of lower symmetry was looked for, except any that an order of spins or orbitals brings, so the crystal may be unstable against one.", "The values with spin–orbit coupling rest on a further run, with no atom moved. All the others leave it out. In our tests on six compounds, our DFT code and VASP differed by 0.01 eV per atom on average in the coupling's effect on the formation energy.", "The hull is built from a list of measured and predicted phases of these elements, in the same method. Most of those were relaxed by a learned potential and then loosely by DFT, which in a few left the potential's cell as it was.", "In our tests the cohesive energies of 22 transition metals missed by 0.4 eV per atom on average, and a compound carries its elements' errors in proportion.", "The states at the Fermi level are averaged over about 0.1 eV.", "Our list of phases has no other structure of this formula, so none was compared."], "values": {"formation_energy_eV_per_atom": -0.828, "energy_above_hull_meV_per_atom": 95, "cohesive_energy_eV_per_atom": 4.75, "band_gap_eV": 0.0, "states_at_fermi_level_per_eV_per_atom": 0.19, "unenhanced_sommerfeld_coefficient_mJ_per_K2_per_mol_of_atoms": 0.45, "density_g_per_cm3": 7.97, "volume_Å3_per_atom": 28.7, "magnetic_order": "none", "formation_energy_with_spin_orbit_eV_per_atom": -0.817, "band_gap_with_spin_orbit_eV": 0.0, "states_at_fermi_level_with_spin_orbit_per_eV_per_atom": 0.18, "dimensions_of_bonding": 3, "is_polar": false, "nearest_neighbours_Å": {"Ir–In": 2.57, "La–Ir": 2.72, "La–Te": 3.63}, "neighbours": {"La": "2 Ir at 2.72 Å (180° apart) and 4 Te at 3.63 Å", "Ir": "4 In at 2.57 Å and 2 La at 2.72 Å", "In": "2 Ir at 2.57 Å (180° apart)", "Te": "4 La at 3.63 Å [TeLa₄ square]"}, "shortest_distances_of_other_pairs_Å": {"In–In": 3.63, "La–In": 3.74}, "lowest_mixture_of_other_formulas": [{"formula": "La2Ir3In9", "space_group": "Cmcm", "share_of_atoms": 0.339, "formation_energy_eV_per_atom": -0.538, "structure_is_by_analogy": true}, {"formula": "La2Te3", "space_group": "Pnma", "share_of_atoms": 0.333, "formation_energy_eV_per_atom": -1.885, "structure_is_by_analogy": true}, {"formula": "IrIn2", "space_group": "Fm-3m", "share_of_atoms": 0.273, "formation_energy_eV_per_atom": -0.257, "structure_is_from": "Alexandria"}, {"formula": "LaIr2", "space_group": "Fd-3m", "share_of_atoms": 0.054, "formation_energy_eV_per_atom": -0.768, "structure_is_from": "the Materials Project"}], "energy_above_that_mixture_meV_per_atom": 95}, "structure": {"cell": {"a": 5.135, "c": 5.441}, "sites": [["La", "1a", 0, 0, 0], ["Ir", "1b", 0, 0, 0.5], ["In", "2e", 0, 0.5, 0.5], ["Te", "1c", 0.5, 0.5, 0]], "relaxed_in": "r²SCAN+rVV10", "before_relaxation": {"source": "a calculated one from the Alexandria database", "space_group": "P4/mmm", "cell": {"a": 5.188, "c": 5.48}, "sites": [["La", "1a", 0, 0, 0], ["Ir", "1b", 0, 0, 0.5], ["In", "2e", 0, 0.5, 0.5], ["Te", "1c", 0.5, 0.5, 0]]}}, "notes_on_the_results": {"notes": ["Through its 4 Te, La shares edges with 4 La, and corners with 4 La (La–Te–La 180°). That count leaves out Ir and In.", "The formation energy is relative to double hcp La, fcc Ir, fcc In and trigonal Te.", "No lower state came from starting with parallel spins.", "Its electrons could fill whole bands, but these overlap the next by at least 1.14 eV."], "on_the_method": {"known_error": "On compounds with a large volume per atom in our tests, it missed measured formation enthalpies by 0.06 eV per atom and volumes by 1.7% on average. Its competing phases and elements may have used any of our builds. Put on one zero, their energies agreed within 0.13 meV per atom in nine of ten, but about one magnetic run in fifty ended in another state."}}, "run_times": {"relaxation_and_ground_state": ["The learned potential PET-MAD, first guess at the structure, which DFT may not use (5 atoms): 17 s on 4 vCPUs (AMD EPYC).", "Our DFT code, r²SCAN+rVV10 single point, 5 runs (5 atoms): from 7 s (250 k-points, light settings) to 11 s (588 k-points) on 4 vCPUs (AMD EPYC), summing to 46 s.", "Our DFT code, r²SCAN+rVV10 relaxation (5 atoms, 250 k-points, 4 steps): 10 s on 4 vCPUs (AMD EPYC).", "Our DFT code, r²SCAN+rVV10 single point with band energies (5 atoms, 320 k-points, bands at 165 k-points): 13 s on 4 vCPUs (AMD EPYC).", "Our DFT code, r²SCAN+rVV10 single point with density of states (5 atoms, 128 k-points, 1,024-point k-mesh for the density of states): 14 s on 4 vCPUs (AMD EPYC).", "Our DFT code, r²SCAN+rVV10+SOC single point with density of states (5 atoms, 128 k-points, 1,024-point k-mesh for the density of states): 10 s on 16 vCPUs (AMD EPYC).", "Together these used 9.3 vCPU-minutes."]}}